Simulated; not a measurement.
{"subject": "A step of wet etching: the Si–H bond of SiH(NH₂)₂–H, attacked in water by HF, with 3 further water molecules", "context": "The cluster is a free molecule that stands for one site of hydrogen-rich nitride or polysilazane, with no lattice to hold it. The etchant is met in dilute HF. Clusters and etchants are crossed systematically, so this needn't be a workable etch, and one step's rate isn't a film's etch rate.", "cluster_smiles": "N[SiH:1](N)[H:2]", "etchant_smiles": "[FH:3]", "numbered_atoms": "1 is the centre, 2 leaves it, and 3 or an atom like it attacks. Protons on N, O, S and halogens are free to move, so the names are of the starting forms.", "total_charge": 0, "method": {"search": "A learned potential (OrbMol-v2), with a correction for the solvent that we fitted to DFT, searched at random for the complexes, intermediates and saddles, with protons passing directly or by way of the other molecules. It kept only paths on which the named etchant breaks the named bond, though a water may bind the centre too, and which leave the cluster's other bonds whole. So an attack by another of the molecules, on another bond or on a capping group may be faster. Most of that search ran on a quicker network that we taught to copy the potential, which then refined the lowest. All structures are closed shells, so no path by way of radicals, or of the solid's own electrons and holes, was searched.", "structures_and_vibrations": "B3LYP-D4 in PySCF, in a C-PCM continuum of water with SMD's radii (but at least 2 Å for metals), then converged the lowest candidates, followed each saddle downhill to both its ends by relaxations in short steps, and gave the vibrations, by differences of its forces. Its basis is def2-SVP on H to F, and def2-TZVP on heavier atoms without the main groups' f functions, with diffuse functions on N, chalcogens and halogens. Every structure, vibration and energy here is from DFT or beyond. ", "energies": "Final energies are single points by PySCF, in the def2-TZVPD basis with density fitting, in SMD's continuum of water at 25 °C, with SMD18's radii for Br and I and at least 2 Å for each metal. Elements past Kr have def2's scalar-relativistic core potentials, and there is no other relativity, no spin–orbit coupling and no counterpoise correction. The second continuum is C-PCM, with 1.2 times the van der Waals radii (1.32 Å for H, and at least 2.4 Å for metals) and no surface tensions. The values in a vacuum are on the same structures. There most ions with two or more negative charges don't bind their last electrons, which only the basis holds in. CCSD(T) is a composite estimate of its basis limit in a vacuum, with ωB97M-V's solvation energy added: Hartree–Fock in quadruple zeta, MP2's correlation extrapolated from triple and quadruple zeta (both by PySCF), and Psi4's DLPNO-CCSD(T) less its local MP2 in triple zeta, with its normal cut-offs, but for a tight one on pairs and looser ones on triples. The bases are jun-cc-pV(n+d)Z for H, B to F and Al to Cl, cc-pwCVnZ for the d block, and aug-cc-pwCVnZ less its highest diffuse shell for the heavier p block, with core potentials from Cu on. The d block's outer cores and the heavier p block's d shells are correlated, and other cores are frozen. On 14 small reactions of ours, the local approximation was 0.014 eV (0.6% of their mean size) from canonical CCSD(T) on average, and at most 0.04 eV (3%), and bound every complex a little too weakly.", "charges_and_bond_orders": "Charges, Wiberg's bond orders (both in intrinsic atomic orbitals) and frontier levels are ωB97M-V's in SMD. Atoms are numbered by their lines in that point's own structure, and angles are in degrees.", "free_energies": "A free energy adds to each method's energy the zero-point and thermal terms of a rigid rotor and harmonic oscillator, with Grimme's free-rotor entropy for soft modes, at 1 mol/L. Each state is the lowest arrangement that was found for it, with no symmetry number or entropy of conformers, so values are for one bond. Changes of conformer and of hydrogen bonds, the moves of protons away from an intermediate's centre or within the reactants' and products' complexes, and a metal's uptake of water are all taken to be fast.", "barriers_and_rates": "The barrier is the largest rise in free energy along the path, from the separate reactants, their complex, or any intermediate that is reached before that rise's top. B3LYP-D4, with estimated thermal terms, judges which minima off the path are so reached. But where such a minimum seemed deep enough to raise the barrier, and its way in lay within about 30 kJ/mol of that top, ωB97M-V at 25 °C settles it for all methods. Every method's barrier is along the path that is lowest by ωB97M-V, which needn't be its own lowest. Rates are Eyring's, with no tunnelling or recrossing. The continuum is that of pure water at 25 °C at every temperature, which is a rough stand-in for a hot or concentrated bath, and its own entropy is counted in the energy. Bringing molecules together costs a gas's entropy here, so a barrier from the separate reactants probably grows too fast with temperature, by roughly 15 kJ/mol in 100 K, and these rates give no reliable activation energy."}, "known_errors": "These calculations missed their check against measurements, in every method. On 31 measured rates of molecules in water, ωB97M-V's barriers are 13 kJ/mol (17%) off on average, which is over a hundredfold in rate. It orders 49 of 53 clearly different pairs of molecules' rates rightly, but its differences are about as far off as the measured ones are large. Against 19 etch rates of Si, Ge and their compounds, each taken as one site's barrier, it's 27 kJ/mol (30%) off, and orders only 16 of 21 clear pairs rightly, so it doesn't predict selectivities. Its 22 activation energies are 30 kJ/mol (51%) too low on average. No molecule tested an oxidation, fluoride's attack on Si, or any bond of Si or Ge but Si–O, and nothing tested HfO₂, ZrO₂, a low-k film or any III–V compound but AlN. For Si–Si and Si–H bonds, ωB97M-V's barriers are 4 kJ/mol (5%) off on average against five etch rates of silicon, in baths with no oxidant. In our own tests, three new searches in place of the one, with an earlier and less thorough way of following them up, moved 102 barriers by 4 kJ/mol (6%) on average, 13 of them by over 10, and by at most 26. Converging and vibrating the structures again in a triple-zeta basis on every atom moved 21 smaller cases' barriers by 1.2 kJ/mol (1.4%) on average, and by at most 4. The forces leave out the grid's response. Adding it, on a finer grid, moved 34 structures' free energies by 0.3 kJ/mol on average (0.4% of a typical barrier), and by at most 3.", "separate_reactants": {"about": "The zero of every level is the cluster alone at 1 mol/L, and the etchant together with its waters at 1 mol/L, each in the continuum.", "cluster": {"centre": "Si2", "centre's_charge": 1.24, "centre's_neighbours": [{"atoms": "Si2–H6", "group": "H, which leaves", "length_ang": 1.483, "bond_order": 0.9, "charge": -0.2}, {"atoms": "Si2–N1", "group": "NH₂", "length_ang": 1.726, "bond_order": 0.84, "charge": -1.06, "hydrogen_bonds_accepted": 0, "angle_from_the_leaving_atom": 106}, {"atoms": "Si2–N3", "group": "NH₂", "length_ang": 1.726, "bond_order": 0.84, "charge": -1.06, "hydrogen_bonds_accepted": 0, "angle_from_the_leaving_atom": 106}, {"atoms": "Si2–H7", "group": "H", "length_ang": 1.483, "bond_order": 0.9, "charge": -0.2, "angle_from_the_leaving_atom": 113}], "highest_filled_eV": -9.402, "lowest_empty_eV": 1.186}, "etchant_with_its_waters": {"molecules": "HF + 3 H₂O", "highest_filled_eV": -11.694}}, "mechanism": "associative: the centre takes a new group, and the bond breaks afterwards", "lowest_path_found": [{"point": "the reactants' complex", "molecules": "SiH₇N₂⁺ + F⁻ + 3 H₂O", "free_energy_at_25_C_kJ_per_mol": {"ωB97M-V": 8.9, "PBE0-D3(BJ)": 4.1, "r²SCAN-D4": 3.6, "LC-ωPBE-D3(BJ)": 4.7, "CCSD(T)": 12.6, "ωB97M-V in C-PCM": 13.1}, "energy_without_thermal_terms_by_ωB97M-V_kJ_per_mol": -46.0, "centre": "Si2", "centre's_charge": 1.26, "centre's_neighbours": [{"atoms": "Si2–H4", "group": "H, which leaves", "length_ang": 1.474, "bond_order": 0.92, "charge": -0.16}, {"atoms": "Si2–N1", "group": "NH₃", "length_ang": 1.833, "bond_order": 0.59, "charge": -0.82, "hydrogen_bonds_accepted": 0, "angle_from_the_leaving_atom": 103}, {"atoms": "Si2–N3", "group": "NH₂", "length_ang": 1.69, "bond_order": 0.95, "charge": -1.04, "hydrogen_bonds_accepted": 0, "angle_from_the_leaving_atom": 112}, {"atoms": "Si2–H11", "group": "H", "length_ang": 1.474, "bond_order": 0.93, "charge": -0.15, "angle_from_the_leaving_atom": 114}]}, {"point": "saddle 1", "what": "Between the two ends of its descents, Si2–F5 forms.", "unstable_mode_per_cm": "68i", "that_mode_mostly_changes": ["Si2–F5"], "free_energy_at_25_C_kJ_per_mol": {"ωB97M-V": 18.9, "PBE0-D3(BJ)": 19.4, "r²SCAN-D4": 14.3, "LC-ωPBE-D3(BJ)": 17.5, "CCSD(T)": 24.8, "ωB97M-V in C-PCM": 23.6}, "energy_without_thermal_terms_by_ωB97M-V_kJ_per_mol": -41.4, "centre": "Si2", "centre's_charge": 1.25, "centre's_neighbours": [{"atoms": "Si2–H4", "group": "H, which leaves", "length_ang": 1.468, "bond_order": 0.9, "charge": -0.17}, {"atoms": "Si2–N1", "group": "NH₂", "length_ang": 1.69, "bond_order": 0.94, "charge": -1.03, "hydrogen_bonds_accepted": 0, "angle_from_the_leaving_atom": 120}, {"atoms": "Si2–N3", "group": "NH₃", "length_ang": 1.853, "bond_order": 0.58, "charge": -0.79, "hydrogen_bonds_accepted": 0, "angle_from_the_leaving_atom": 106}, {"atoms": "Si2–F5", "group": "F", "length_ang": 2.558, "bond_order": 0.09, "charge": -0.7, "hydrogen_bonds_accepted": 2, "angle_from_the_leaving_atom": 72}, {"atoms": "Si2–H11", "group": "H", "length_ang": 1.485, "bond_order": 0.89, "charge": -0.19, "angle_from_the_leaving_atom": 108}]}, {"point": "intermediate 1", "what": "an adduct", "molecules": "SiH₇N₂F + 3 H₂O", "free_energy_at_25_C_kJ_per_mol": {"ωB97M-V": -48.0, "PBE0-D3(BJ)": -47.5, "r²SCAN-D4": -50.4, "LC-ωPBE-D3(BJ)": -49.2, "CCSD(T)": -49.8, "ωB97M-V in C-PCM": -43.4}, "energy_without_thermal_terms_by_ωB97M-V_kJ_per_mol": -111.5, "centre": "Si2", "centre's_charge": 1.32, "centre's_neighbours": [{"atoms": "Si2–H4", "group": "H, which leaves", "length_ang": 1.482, "bond_order": 0.86, "charge": -0.23}, {"atoms": "Si2–N1", "group": "NH₃", "length_ang": 2.045, "bond_order": 0.41, "charge": -0.77, "hydrogen_bonds_accepted": 0, "angle_from_the_leaving_atom": 86}, {"atoms": "Si2–N3", "group": "NH₂", "length_ang": 1.748, "bond_order": 0.77, "charge": -1.01, "hydrogen_bonds_accepted": 1, "angle_from_the_leaving_atom": 119}, {"atoms": "Si2–F5", "group": "F", "length_ang": 1.738, "bond_order": 0.46, "charge": -0.64, "hydrogen_bonds_accepted": 1, "angle_from_the_leaving_atom": 93}, {"atoms": "Si2–H11", "group": "H", "length_ang": 1.484, "bond_order": 0.86, "charge": -0.22, "angle_from_the_leaving_atom": 118}]}, {"point": "saddle 2", "what": "Between the two ends of its descents, Si2–O6 forms, H9 moves from O8 to N1 and H16 moves from O6 to O8.", "unstable_mode_per_cm": "111i", "that_mode_mostly_changes": ["Si2–O6"], "free_energy_at_25_C_kJ_per_mol": {"ωB97M-V": 21.3, "PBE0-D3(BJ)": 19.6, "r²SCAN-D4": 9.6, "LC-ωPBE-D3(BJ)": 19.1, "CCSD(T)": 26.8, "ωB97M-V in C-PCM": 25.9}, "energy_without_thermal_terms_by_ωB97M-V_kJ_per_mol": -51.3, "centre": "Si2", "centre's_charge": 1.31, "centre's_neighbours": [{"atoms": "Si2–H4", "group": "H, which leaves", "length_ang": 1.478, "bond_order": 0.87, "charge": -0.21}, {"atoms": "Si2–N1", "group": "NH₃", "length_ang": 1.886, "bond_order": 0.56, "charge": -0.79, "hydrogen_bonds_accepted": 0, "angle_from_the_leaving_atom": 147}, {"atoms": "Si2–N3", "group": "NH₃", "length_ang": 1.984, "bond_order": 0.46, "charge": -0.77, "hydrogen_bonds_accepted": 0, "angle_from_the_leaving_atom": 87}, {"atoms": "Si2–F5", "group": "F", "length_ang": 1.7, "bond_order": 0.5, "charge": -0.65, "hydrogen_bonds_accepted": 0, "angle_from_the_leaving_atom": 93}, {"atoms": "Si2–O6", "group": "OH₂", "length_ang": 2.677, "bond_order": 0.1, "charge": -0.82, "hydrogen_bonds_accepted": 0, "angle_from_the_leaving_atom": 71}, {"atoms": "Si2–H11", "group": "H", "length_ang": 1.484, "bond_order": 0.86, "charge": -0.22, "angle_from_the_leaving_atom": 111}], "other_changing_bonds": [{"atoms": "N1–H9", "length_ang": 1.078, "bond_order": 0.7}]}, {"point": "intermediate 2", "what": "an adduct", "molecules": "SiH₉N₂OF + 2 H₂O", "free_energy_at_25_C_kJ_per_mol": {"ωB97M-V": -69.7, "PBE0-D3(BJ)": -65.6, "r²SCAN-D4": -73.5, "LC-ωPBE-D3(BJ)": -70.8, "CCSD(T)": -67.4, "ωB97M-V in C-PCM": -70.1}, "energy_without_thermal_terms_by_ωB97M-V_kJ_per_mol": -141.1, "centre": "Si2", "centre's_charge": 1.34, "centre's_neighbours": [{"atoms": "Si2–H4", "group": "H, which leaves", "length_ang": 1.512, "bond_order": 0.76, "charge": -0.3}, {"atoms": "Si2–N1", "group": "NH₃", "length_ang": 2.01, "bond_order": 0.41, "charge": -0.76, "hydrogen_bonds_accepted": 0, "angle_from_the_leaving_atom": 90}, {"atoms": "Si2–N3", "group": "NH₃", "length_ang": 1.992, "bond_order": 0.43, "charge": -0.76, "hydrogen_bonds_accepted": 0, "angle_from_the_leaving_atom": 90}, {"atoms": "Si2–F5", "group": "F", "length_ang": 1.759, "bond_order": 0.44, "charge": -0.69, "hydrogen_bonds_accepted": 0, "angle_from_the_leaving_atom": 89}, {"atoms": "Si2–O6", "group": "OH", "length_ang": 1.783, "bond_order": 0.55, "charge": -0.91, "hydrogen_bonds_accepted": 1, "angle_from_the_leaving_atom": 92}, {"atoms": "Si2–H11", "group": "H", "length_ang": 1.506, "bond_order": 0.76, "charge": -0.29, "angle_from_the_leaving_atom": 178}]}, {"point": "saddle 3", "what": "Between the two ends of its descents, Si2–H4 breaks and H18 moves from O7 to H4.", "unstable_mode_per_cm": "393i", "that_mode_mostly_changes": ["Si2–H4"], "free_energy_at_25_C_kJ_per_mol": {"ωB97M-V": 13.4, "PBE0-D3(BJ)": 15.0, "r²SCAN-D4": 3.8, "LC-ωPBE-D3(BJ)": 16.3, "CCSD(T)": 22.5, "ωB97M-V in C-PCM": 18.1}, "energy_without_thermal_terms_by_ωB97M-V_kJ_per_mol": -43.7, "centre": "Si2", "centre's_charge": 1.59, "centre's_neighbours": [{"atoms": "Si2–H4", "group": "H, which leaves", "length_ang": 2.533, "bond_order": 0.17, "charge": -0.59}, {"atoms": "Si2–N1", "group": "NH₃", "length_ang": 1.965, "bond_order": 0.44, "charge": -0.77, "hydrogen_bonds_accepted": 0, "angle_from_the_leaving_atom": 86}, {"atoms": "Si2–N3", "group": "NH₃", "length_ang": 1.962, "bond_order": 0.45, "charge": -0.77, "hydrogen_bonds_accepted": 0, "angle_from_the_leaving_atom": 93}, {"atoms": "Si2–F5", "group": "F", "length_ang": 1.643, "bond_order": 0.57, "charge": -0.61, "hydrogen_bonds_accepted": 0, "angle_from_the_leaving_atom": 173}, {"atoms": "Si2–O7", "group": "OH", "length_ang": 1.669, "bond_order": 0.69, "charge": -0.95, "hydrogen_bonds_accepted": 0, "angle_from_the_leaving_atom": 69}, {"atoms": "Si2–H11", "group": "H", "length_ang": 1.473, "bond_order": 0.82, "charge": -0.22, "angle_from_the_leaving_atom": 76}]}, {"point": "the products' complex", "molecules": "SiH₉N₂O₂F + H₂ + H₂O", "free_energy_at_25_C_kJ_per_mol": {"ωB97M-V": -158.9, "PBE0-D3(BJ)": -142.4, "r²SCAN-D4": -163.0, "LC-ωPBE-D3(BJ)": -156.7, "CCSD(T)": -158.1, "ωB97M-V in C-PCM": -155.7}, "energy_without_thermal_terms_by_ωB97M-V_kJ_per_mol": -203.1, "centre": "Si2", "centre's_charge": 1.6, "centre's_neighbours": [{"atoms": "Si2–H4", "group": "H₂, which leaves", "length_ang": 4.591, "bond_order": 0, "charge": 0.0}, {"atoms": "Si2–N1", "group": "NH₃", "length_ang": 1.99, "bond_order": 0.42, "charge": -0.75, "hydrogen_bonds_accepted": 0}, {"atoms": "Si2–N3", "group": "NH₃", "length_ang": 1.991, "bond_order": 0.42, "charge": -0.75, "hydrogen_bonds_accepted": 0}, {"atoms": "Si2–F5", "group": "F", "length_ang": 1.746, "bond_order": 0.46, "charge": -0.67, "hydrogen_bonds_accepted": 0}, {"atoms": "Si2–O6", "group": "OH", "length_ang": 1.74, "bond_order": 0.6, "charge": -0.97, "hydrogen_bonds_accepted": 0}, {"atoms": "Si2–O7", "group": "OH", "length_ang": 1.76, "bond_order": 0.56, "charge": -0.91, "hydrogen_bonds_accepted": 1}, {"atoms": "Si2–H11", "group": "H", "length_ang": 1.507, "bond_order": 0.78, "charge": -0.3}], "imaginary_modes_counted_as_real_per_cm": ["12i"]}], "other_minima": [{"point": "intermediate 3", "what": "an adduct", "molecules": "SiH₉N₂O⁺ + F⁻ + 2 H₂O", "free_energy_at_25_C_kJ_per_mol": {"ωB97M-V": -60.3, "PBE0-D3(BJ)": -61.8, "r²SCAN-D4": -68.9, "LC-ωPBE-D3(BJ)": -65.0, "CCSD(T)": -57.4, "ωB97M-V in C-PCM": -55.3}, "energy_without_thermal_terms_by_ωB97M-V_kJ_per_mol": -131.1, "centre": "Si2", "centre's_charge": 1.3, "centre's_neighbours": [{"atoms": "Si2–H4", "group": "H, which leaves", "length_ang": 1.482, "bond_order": 0.85, "charge": -0.22}, {"atoms": "Si2–N1", "group": "NH₃", "length_ang": 1.976, "bond_order": 0.46, "charge": -0.77, "hydrogen_bonds_accepted": 0, "angle_from_the_leaving_atom": 90}, {"atoms": "Si2–N3", "group": "NH₃", "length_ang": 2.002, "bond_order": 0.42, "charge": -0.76, "hydrogen_bonds_accepted": 0, "angle_from_the_leaving_atom": 89}, {"atoms": "Si2–O7", "group": "OH", "length_ang": 1.649, "bond_order": 0.77, "charge": -0.95, "hydrogen_bonds_accepted": 0, "angle_from_the_leaving_atom": 121}, {"atoms": "Si2–H11", "group": "H", "length_ang": 1.482, "bond_order": 0.85, "charge": -0.22, "angle_from_the_leaving_atom": 118}]}], "net_reaction": {"about": "That bond's reaction with the neutral reagent, between separate molecules in the continuum with no explicit water, each at 1 mol/L but for water, which is pure. Against eight measured equilibria, ωB97M-V's net reactions are 28 kJ/mol (109%) too favourable for the four in which HF replaces a borate's OH, and 6 (47%) off on average for the rest. Against the NBS tables (Wagman et al., J. Phys. Chem. Ref. Data 11, Suppl. 2, 1982), ωB97M-V in SMD hydrates a lone HF 14 kJ/mol (43%) too weakly, and a water 4 kJ/mol (16%) too strongly, which by itself makes the side with HF too high.", "smiles": "F + N[SiH2]N >> N[SiH](N)F + [H][H]", "free_energy_at_25_C_kJ_per_mol": {"ωB97M-V": -131.6, "PBE0-D3(BJ)": -122.5, "r²SCAN-D4": -139.0, "LC-ωPBE-D3(BJ)": -127.2, "CCSD(T)": -130.3, "ωB97M-V in C-PCM": -135.6}, "energy_without_thermal_terms_by_ωB97M-V_kJ_per_mol": -128.3}, "other_saddles_or_held_points": {"about": "These are the structures' own B3LYP-D4 energies, with no thermal terms, above the reactants' complex. None is on the paths above.", "list": [{"between": ["intermediate 3", "intermediate 2"], "is_a_saddle": true, "energy_kJ_per_mol": -31.3, "changing_bonds_ang": ["Si–F 2.37"]}, {"between": ["intermediate 3", "an adduct"], "is_a_saddle": true, "energy_kJ_per_mol": -0.7, "changing_bonds_ang": ["N–H 1.35", "F–H 1.23", "O–H 1.13", "O–H 1.17"]}, {"between": ["the products' complex", "an intermediate with the bond broken and a new group on the centre"], "is_a_saddle": true, "energy_kJ_per_mol": 3.3, "changing_bonds_ang": ["H–H 1.08", "O–H 1.17"]}, {"between": ["intermediate 1", "an adduct"], "is_a_saddle": true, "energy_kJ_per_mol": 7.9, "changing_bonds_ang": ["N–H 1.25", "O–H 1.26"]}, {"between": ["the reactants' complex", "an adduct"], "is_a_saddle": true, "energy_kJ_per_mol": 22.0, "changing_bonds_ang": ["Si–O 2.29"]}, {"between": ["the reactants' complex", "an adduct"], "is_a_saddle": true, "energy_kJ_per_mol": 28.6, "changing_bonds_ang": ["Si–O 2.79"]}]}, "starts_in_the_search": 9616, "series": ["Si–H, with H or NH₂ on the centre, in which what changes is the number of NH₂ groups on the centre", "SiH(NH₂)₂–H with each etchant"], "structures_ang": {"the separate cluster": ["N -1.039 0.898 0.660", "Si 0.173 -0.319 0.486", "N 0.903 -0.648 -1.043", "H -0.781 1.881 0.574", "H -1.966 0.746 0.262", "H -0.469 -1.587 0.908", "H 1.283 0.085 1.382", "H 1.544 0.032 -1.451", "H 0.352 -1.090 -1.779"], "the reactants' complex": ["N 1.401 0.594 -0.083", "Si 0.373 1.798 -1.007", "N -1.171 1.179 -1.308", "H 0.329 2.962 -0.103", "F 0.007 -0.205 1.994", "O -2.362 0.778 1.502", "O -0.241 -2.539 0.887", "O 1.332 -2.008 -1.289", "H 2.336 0.946 0.159", "H 0.907 0.309 0.822", "H 1.106 2.046 -2.261", "H -1.342 0.539 -2.082", "H 0.767 -2.015 -2.076", "H 0.741 -2.290 -0.545", "H -1.804 1.013 -0.519", "H -1.460 0.424 1.737", "H 1.524 -0.297 -0.617", "H -0.153 -1.671 1.375", "H 0.122 -3.209 1.484", "H -2.410 1.645 1.930"], "saddle 1": ["N -0.564 2.669 0.236", "Si 0.460 1.597 -0.575", "N 1.223 0.287 0.490", "H 0.004 0.921 -1.795", "F -1.537 0.123 0.040", "O -0.875 -0.394 2.447", "O 1.443 -2.059 -1.088", "O -1.255 -1.988 -1.366", "H -0.232 3.564 0.586", "H -1.461 2.380 0.615", "H 1.665 2.400 -0.906", "H 0.616 0.026 1.292", "H 2.127 0.583 0.877", "H -1.407 -1.141 -0.842", "H -1.275 -0.250 1.539", "H -0.927 -1.349 2.603", "H 1.392 -0.598 -0.049", "H 1.681 -2.859 -0.597", "H 0.463 -2.126 -1.238", "H -1.538 -1.787 -2.270"], "intermediate 1": ["N 2.348 -0.783 -1.140", "Si 0.538 0.097 -1.505", "N 0.891 1.236 -0.227", "H -0.059 -1.211 -1.146", "F -1.015 0.808 -1.822", "O -3.312 0.208 -0.375", "O 0.231 0.034 2.224", "O -2.395 -0.706 2.104", "H 2.439 -1.124 -0.177", "H 2.472 -1.597 -1.750", "H 1.005 0.295 -2.899", "H 0.323 2.084 -0.221", "H 1.862 1.484 -0.040", "H -2.837 -0.248 2.835", "H 0.476 0.451 1.349", "H 0.814 -0.737 2.304", "H 3.150 -0.166 -1.313", "H -1.442 -0.442 2.176", "H -2.986 -0.104 0.500", "H -2.503 0.423 -0.878"], "saddle 2": ["N 0.068 -1.046 -1.217", "Si -1.600 -0.557 -0.483", "N -0.924 1.306 -0.584", "H -2.361 -0.139 0.713", "F -1.908 -2.205 -0.200", "O -0.038 -0.823 1.675", "O 1.438 2.173 1.006", "O 2.093 -0.238 0.344", "H 0.938 -0.758 -0.651", "H 0.181 -0.637 -2.152", "H -2.417 -0.379 -1.709", "H -1.708 1.942 -0.404", "H -0.184 1.557 0.099", "H 1.310 2.183 1.966", "H -0.554 1.566 -1.506", "H 0.889 -0.684 1.293", "H 0.119 -2.062 -1.340", "H 2.943 -0.685 0.453", "H 1.807 1.249 0.797", "H -0.092 -1.763 1.899"], "intermediate 2": ["N -1.731 0.885 1.990", "Si -0.209 -0.100 1.122", "N 1.287 -1.142 0.318", "H 0.716 0.381 2.216", "F -0.610 -1.499 2.109", "O 0.150 1.317 0.099", "O 0.130 1.089 -2.538", "O 0.665 -1.593 -2.603", "H -1.412 1.676 2.557", "H -2.383 1.260 1.295", "H -1.156 -0.598 0.062", "H 1.121 -1.376 -0.674", "H 2.173 -0.629 0.361", "H 0.464 -0.625 -2.668", "H 1.429 -2.022 0.821", "H -0.763 1.320 -2.835", "H -2.270 0.271 2.609", "H 0.118 1.213 -1.543", "H 1.445 -1.725 -3.163", "H 0.833 1.897 0.466"], "saddle 3": ["N -0.099 1.102 2.458", "Si 0.719 0.383 0.822", "N 1.463 -0.248 -0.880", "H -1.332 -1.091 0.637", "F 2.084 1.250 1.114", "O -1.300 0.994 -2.851", "O 0.985 -1.097 1.544", "O -1.109 -1.516 -1.717", "H -0.191 2.124 2.432", "H 0.417 0.863 3.311", "H -0.242 1.186 0.046", "H 2.328 -0.788 -0.769", "H 0.785 -0.857 -1.362", "H -1.699 -2.237 -1.983", "H 1.667 0.527 -1.520", "H -1.032 1.567 -2.117", "H -1.046 0.724 2.570", "H 0.142 -1.589 1.436", "H -1.266 -1.383 -0.703", "H -1.272 0.085 -2.467"], "the products' complex": ["N 0.535 1.062 1.729", "Si -0.406 -0.247 0.563", "N -1.425 -1.460 -0.643", "H 0.312 4.284 0.751", "F -1.402 1.069 -0.008", "O 0.590 -1.557 1.124", "O 0.736 0.097 -0.731", "O 1.336 -1.964 -2.378", "H 0.299 2.030 1.490", "H 1.553 0.977 1.661", "H -1.405 -0.511 1.660", "H -1.918 -2.183 -0.111", "H -2.132 -0.954 -1.184", "H -0.320 4.024 0.415", "H -0.819 -1.942 -1.316", "H 1.406 -1.677 0.617", "H 0.290 0.931 2.715", "H 0.471 0.861 -1.262", "H 1.155 -1.169 -1.812", "H 1.145 -1.673 -3.282"], "intermediate 3": ["N 0.072 0.456 1.272", "Si 0.993 -0.916 0.188", "N 1.965 -2.330 -0.844", "H 0.506 -1.969 1.112", "F -1.621 1.259 -1.347", "O -0.047 3.043 -0.306", "O 0.172 -0.556 -1.196", "O -2.912 0.386 0.731", "H 0.205 1.415 0.911", "H 0.427 0.442 2.233", "H 2.297 -0.279 0.489", "H 2.492 -1.944 -1.635", "H 1.329 -3.036 -1.231", "H -2.498 0.716 -0.115", "H 2.639 -2.830 -0.255", "H -0.706 2.435 -0.743", "H -0.949 0.309 1.321", "H -0.527 0.165 -1.229", "H -3.259 -0.492 0.516", "H -0.579 3.726 0.128"]}, "run_times": ["search by a learned potential (OrbMol-v2) plus a model of solvation, 2 runs (11 to 20 atoms): 238 to 1,271 s each on 16 vCPUs (AMD EPYC).", "convergence of saddles, with the descents to their ends, by B3LYP-D4 in C-PCM water, in PySCF, 11 runs (20 atoms): 33 to 1,128 s each on 4 vCPUs (Intel Xeon).", "relaxation of the lowest candidates by B3LYP-D4 in C-PCM water, in PySCF, 11 runs (2 to 20 atoms): 12 to 399 s each on 4 vCPUs (AMD EPYC, Intel Xeon).", "vibrations by B3LYP-D4 in C-PCM water, in PySCF, 9 runs (20 atoms): 188 to 402 s each on 16 vCPUs (AMD EPYC, Intel Xeon).", "def2-TZVPD single points in PySCF, in four functionals in SMD water, and in ωB97M-V also in C-PCM and a vacuum, 15 runs (2 to 20 atoms): 5 to 507 s each on 4 vCPUs (AMD EPYC, Intel Xeon).", "search by a learned potential (OrbMol-v2) plus a model of solvation, 4 runs (2 to 9 atoms): 11 to 226 s each on 4 vCPUs (AMD EPYC).", "vibrations by B3LYP-D4 in C-PCM water, in PySCF, 5 runs (2 to 11 atoms): 4 to 113 s each on 4 vCPUs (AMD EPYC, Intel Xeon)."]}